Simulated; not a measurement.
{"subject": "A step of wet etching: the Si–H bond of Si(SiH₃)(OH)₂–H, attacked in water by HF₂⁻, with 3 further water molecules", "context": "The cluster is a free molecule that stands for one site of silicon, with no lattice to hold it. The etchant is met in buffered and dilute HF. Clusters and etchants are crossed systematically, so this needn't be a workable etch, and one step's rate isn't a film's etch rate.", "cluster_smiles": "O[Si:1](O)([SiH3])[H:2]", "etchant_smiles": "[F-:3].F", "numbered_atoms": "1 is the centre, 2 leaves it, and 3 or an atom like it attacks. Protons on N, O, S and halogens are free to move, so the names are of the starting forms.", "total_charge": -1, "method": {"search": "A learned potential (OrbMol-v2), with a correction for the solvent that we fitted to DFT, searched at random for the complexes, intermediates and saddles, with protons passing directly or by way of the other molecules. It kept only paths on which the named etchant breaks the named bond, though a water may bind the centre too, and which leave the cluster's other bonds whole. So an attack by another of the molecules, on another bond or on a capping group may be faster. Most of that search ran on a quicker network that we taught to copy the potential, which then refined the lowest. All structures are closed shells, so no path by way of radicals, or of the solid's own electrons and holes, was searched.", "structures_and_vibrations": "B3LYP-D4 in PySCF, in a C-PCM continuum of water with SMD's radii (but at least 2 Å for metals), then converged the lowest candidates, followed each saddle downhill to both its ends by relaxations in short steps, and gave the vibrations, by differences of its forces. Its basis is def2-SVP on H to F, and def2-TZVP on heavier atoms without the main groups' f functions, with diffuse functions on N, chalcogens and halogens. Every structure, vibration and energy here is from DFT or beyond. ", "energies": "Final energies are single points by PySCF, in the def2-TZVPD basis with density fitting, in SMD's continuum of water at 25 °C, with SMD18's radii for Br and I and at least 2 Å for each metal. Elements past Kr have def2's scalar-relativistic core potentials, and there is no other relativity, no spin–orbit coupling and no counterpoise correction. The second continuum is C-PCM, with 1.2 times the van der Waals radii (1.32 Å for H, and at least 2.4 Å for metals) and no surface tensions. The values in a vacuum are on the same structures. There most ions with two or more negative charges don't bind their last electrons, which only the basis holds in. CCSD(T) is a composite estimate of its basis limit in a vacuum, with ωB97M-V's solvation energy added: Hartree–Fock in quadruple zeta, MP2's correlation extrapolated from triple and quadruple zeta (both by PySCF), and Psi4's DLPNO-CCSD(T) less its local MP2 in triple zeta, with its normal cut-offs, but for a tight one on pairs and looser ones on triples. The bases are jun-cc-pV(n+d)Z for H, B to F and Al to Cl, cc-pwCVnZ for the d block, and aug-cc-pwCVnZ less its highest diffuse shell for the heavier p block, with core potentials from Cu on. The d block's outer cores and the heavier p block's d shells are correlated, and other cores are frozen. On 14 small reactions of ours, the local approximation was 0.014 eV (0.6% of their mean size) from canonical CCSD(T) on average, and at most 0.04 eV (3%), and bound every complex a little too weakly.", "charges_and_bond_orders": "Charges, Wiberg's bond orders (both in intrinsic atomic orbitals) and frontier levels are ωB97M-V's in SMD. Atoms are numbered by their lines in that point's own structure, and angles are in degrees.", "free_energies": "A free energy adds to each method's energy the zero-point and thermal terms of a rigid rotor and harmonic oscillator, with Grimme's free-rotor entropy for soft modes, at 1 mol/L. Each state is the lowest arrangement that was found for it, with no symmetry number or entropy of conformers, so values are for one bond. Changes of conformer and of hydrogen bonds, the moves of protons away from an intermediate's centre or within the reactants' and products' complexes, and a metal's uptake of water are all taken to be fast.", "barriers_and_rates": "The barrier is the largest rise in free energy along the path, from the separate reactants, their complex, or any intermediate that is reached before that rise's top. B3LYP-D4, with estimated thermal terms, judges which minima off the path are so reached. But where such a minimum seemed deep enough to raise the barrier, and its way in lay within about 30 kJ/mol of that top, ωB97M-V at 25 °C settles it for all methods. Every method's barrier is along the path that is lowest by ωB97M-V, which needn't be its own lowest. Rates are Eyring's, with no tunnelling or recrossing. The continuum is that of pure water at 25 °C at every temperature, which is a rough stand-in for a hot or concentrated bath, and its own entropy is counted in the energy. Bringing molecules together costs a gas's entropy here, so a barrier from the separate reactants probably grows too fast with temperature, by roughly 15 kJ/mol in 100 K, and these rates give no reliable activation energy."}, "known_errors": "These calculations missed their check against measurements, in every method. On 31 measured rates of molecules in water, ωB97M-V's barriers are 13 kJ/mol (17%) off on average, which is over a hundredfold in rate. It orders 49 of 53 clearly different pairs of molecules' rates rightly, but its differences are about as far off as the measured ones are large. Against 19 etch rates of Si, Ge and their compounds, each taken as one site's barrier, it's 27 kJ/mol (30%) off, and orders only 16 of 21 clear pairs rightly, so it doesn't predict selectivities. Its 22 activation energies are 30 kJ/mol (51%) too low on average. No molecule tested an oxidation, fluoride's attack on Si, or any bond of Si or Ge but Si–O, and nothing tested HfO₂, ZrO₂, a low-k film or any III–V compound but AlN. For Si–Si and Si–H bonds, ωB97M-V's barriers are 4 kJ/mol (5%) off on average against five etch rates of silicon, in baths with no oxidant. In our own tests, three new searches in place of the one, with an earlier and less thorough way of following them up, moved 102 barriers by 4 kJ/mol (6%) on average, 13 of them by over 10, and by at most 26. Converging and vibrating the structures again in a triple-zeta basis on every atom moved 21 smaller cases' barriers by 1.2 kJ/mol (1.4%) on average, and by at most 4. The forces leave out the grid's response. Adding it, on a finer grid, moved 34 structures' free energies by 0.3 kJ/mol on average (0.4% of a typical barrier), and by at most 3.", "separate_reactants": {"about": "The zero of every level is the cluster alone at 1 mol/L, and the etchant together with its waters at 1 mol/L, each in the continuum. The etchant's waters are arranged as in a further search, for forms with fewer hydrogen bonds, whose softer vibrations lower the free energy. ", "cluster": {"centre": "Si2", "centre's_charge": 1.24, "centre's_neighbours": [{"atoms": "Si2–H6", "group": "H, which leaves", "length_ang": 1.486, "bond_order": 0.87, "charge": -0.21}, {"atoms": "Si2–O1", "group": "OH", "length_ang": 1.658, "bond_order": 0.75, "charge": -0.92, "hydrogen_bonds_accepted": 0, "angle_from_the_leaving_atom": 109}, {"atoms": "Si2–O3", "group": "OH", "length_ang": 1.658, "bond_order": 0.75, "charge": -0.92, "hydrogen_bonds_accepted": 0, "angle_from_the_leaving_atom": 109}, {"atoms": "Si2–Si4", "group": "SiH₃", "length_ang": 2.342, "bond_order": 0.96, "charge": 0.35, "angle_from_the_leaving_atom": 115}], "highest_filled_eV": -10.141, "lowest_empty_eV": 0.832}, "etchant_with_its_waters": {"molecules": "HF₂⁻ + 3 H₂O", "highest_filled_eV": -11.33, "imaginary_modes_counted_as_real_per_cm": ["52i"]}}, "mechanism": "associative: the centre takes a new group, and the bond breaks afterwards", "lowest_path_found": [{"point": "the reactants' complex", "molecules": "Si₂H₆O₂ + HF₂⁻ + 3 H₂O", "free_energy_at_25_C_kJ_per_mol": {"ωB97M-V": 18.4, "PBE0-D3(BJ)": 10.7, "r²SCAN-D4": 5.7, "LC-ωPBE-D3(BJ)": 20.8, "CCSD(T)": 23.6, "ωB97M-V in C-PCM": 13.6}, "energy_without_thermal_terms_by_ωB97M-V_kJ_per_mol": -53.3, "centre": "Si2", "centre's_charge": 1.24, "centre's_neighbours": [{"atoms": "Si2–H5", "group": "H, which leaves", "length_ang": 1.483, "bond_order": 0.88, "charge": -0.19}, {"atoms": "Si2–O1", "group": "OH", "length_ang": 1.646, "bond_order": 0.78, "charge": -0.94, "hydrogen_bonds_accepted": 0, "angle_from_the_leaving_atom": 104}, {"atoms": "Si2–O3", "group": "OH", "length_ang": 1.656, "bond_order": 0.75, "charge": -0.92, "hydrogen_bonds_accepted": 1, "angle_from_the_leaving_atom": 108}, {"atoms": "Si2–Si4", "group": "SiH₃", "length_ang": 2.357, "bond_order": 0.92, "charge": 0.28, "angle_from_the_leaving_atom": 113}]}, {"point": "saddle 1", "what": "Between the two ends of its descents, Si2–F6 forms.", "unstable_mode_per_cm": "69i", "that_mode_mostly_changes": ["Si2–F6"], "free_energy_at_25_C_kJ_per_mol": {"ωB97M-V": 58.9, "PBE0-D3(BJ)": 56.5, "r²SCAN-D4": 48.5, "LC-ωPBE-D3(BJ)": 63.2, "CCSD(T)": 68.0, "ωB97M-V in C-PCM": 54.0}, "energy_without_thermal_terms_by_ωB97M-V_kJ_per_mol": -15.7, "centre": "Si2", "centre's_charge": 1.22, "centre's_neighbours": [{"atoms": "Si2–H5", "group": "H, which leaves", "length_ang": 1.477, "bond_order": 0.87, "charge": -0.2}, {"atoms": "Si2–O1", "group": "OH", "length_ang": 1.676, "bond_order": 0.7, "charge": -0.9, "hydrogen_bonds_accepted": 1, "angle_from_the_leaving_atom": 113}, {"atoms": "Si2–O3", "group": "OH", "length_ang": 1.682, "bond_order": 0.71, "charge": -0.89, "hydrogen_bonds_accepted": 1, "angle_from_the_leaving_atom": 100}, {"atoms": "Si2–Si4", "group": "SiH₃", "length_ang": 2.341, "bond_order": 0.93, "charge": 0.34, "angle_from_the_leaving_atom": 116}, {"atoms": "Si2–F6", "group": "F", "length_ang": 2.519, "bond_order": 0.11, "charge": -0.71, "hydrogen_bonds_accepted": 1, "angle_from_the_leaving_atom": 79}]}, {"point": "intermediate 1", "what": "an adduct", "molecules": "Si₂H₆O₂F⁻ + HF + 3 H₂O", "free_energy_at_25_C_kJ_per_mol": {"ωB97M-V": 33.3, "PBE0-D3(BJ)": 35.8, "r²SCAN-D4": 27.4, "LC-ωPBE-D3(BJ)": 40.2, "CCSD(T)": 40.5, "ωB97M-V in C-PCM": 30.2}, "energy_without_thermal_terms_by_ωB97M-V_kJ_per_mol": -45.2, "centre": "Si2", "centre's_charge": 1.26, "centre's_neighbours": [{"atoms": "Si2–H5", "group": "H, which leaves", "length_ang": 1.485, "bond_order": 0.86, "charge": -0.22}, {"atoms": "Si2–O1", "group": "OH", "length_ang": 1.698, "bond_order": 0.67, "charge": -0.88, "hydrogen_bonds_accepted": 1, "angle_from_the_leaving_atom": 116}, {"atoms": "Si2–O3", "group": "OH", "length_ang": 1.834, "bond_order": 0.49, "charge": -0.82, "hydrogen_bonds_accepted": 1, "angle_from_the_leaving_atom": 91}, {"atoms": "Si2–Si4", "group": "SiH₃", "length_ang": 2.357, "bond_order": 0.91, "charge": 0.28, "angle_from_the_leaving_atom": 122}, {"atoms": "Si2–F7", "group": "F", "length_ang": 1.796, "bond_order": 0.41, "charge": -0.64, "hydrogen_bonds_accepted": 1, "angle_from_the_leaving_atom": 89}]}, {"point": "saddle 2", "what": "Between the two ends of its descents, Si2–H5 breaks and H22 moves from F7 to H5.", "unstable_mode_per_cm": "307i", "that_mode_mostly_changes": ["H5–H22", "Si2–H5", "F7–H22"], "free_energy_at_25_C_kJ_per_mol": {"ωB97M-V": 56.6, "PBE0-D3(BJ)": 49.4, "r²SCAN-D4": 34.3, "LC-ωPBE-D3(BJ)": 65.5, "CCSD(T)": 65.8, "ωB97M-V in C-PCM": 50.4}, "energy_without_thermal_terms_by_ωB97M-V_kJ_per_mol": -10.7, "centre": "Si2", "centre's_charge": 1.46, "centre's_neighbours": [{"atoms": "Si2–H5", "group": "H, which leaves", "length_ang": 1.816, "bond_order": 0.36, "charge": -0.34}, {"atoms": "Si2–O1", "group": "OH", "length_ang": 1.673, "bond_order": 0.71, "charge": -0.92, "hydrogen_bonds_accepted": 0, "angle_from_the_leaving_atom": 86}, {"atoms": "Si2–O3", "group": "OH", "length_ang": 1.666, "bond_order": 0.71, "charge": -0.9, "hydrogen_bonds_accepted": 1, "angle_from_the_leaving_atom": 90}, {"atoms": "Si2–Si4", "group": "SiH₃", "length_ang": 2.335, "bond_order": 0.89, "charge": 0.28, "angle_from_the_leaving_atom": 79}, {"atoms": "Si2–F6", "group": "F", "length_ang": 1.686, "bond_order": 0.5, "charge": -0.65, "hydrogen_bonds_accepted": 0, "angle_from_the_leaving_atom": 176}], "other_changing_bonds": [{"atoms": "H5–H22", "length_ang": 1.066, "bond_order": 0.35}, {"atoms": "F7–H22", "length_ang": 1.092, "bond_order": 0.46}]}, {"point": "the products' complex", "molecules": "Si₂H₅O₂F + F⁻ + H₂ + 3 H₂O", "free_energy_at_25_C_kJ_per_mol": {"ωB97M-V": -77.0, "PBE0-D3(BJ)": -72.6, "r²SCAN-D4": -91.1, "LC-ωPBE-D3(BJ)": -68.3, "CCSD(T)": -73.9, "ωB97M-V in C-PCM": -84.7}, "energy_without_thermal_terms_by_ωB97M-V_kJ_per_mol": -129.1, "centre": "Si2", "centre's_charge": 1.58, "centre's_neighbours": [{"atoms": "Si2–H5", "group": "H₂, which leaves", "length_ang": 4.309, "bond_order": 0, "charge": 0.0}, {"atoms": "Si2–O1", "group": "OH", "length_ang": 1.618, "bond_order": 0.83, "charge": -0.95, "hydrogen_bonds_accepted": 0}, {"atoms": "Si2–O3", "group": "OH", "length_ang": 1.637, "bond_order": 0.76, "charge": -0.93, "hydrogen_bonds_accepted": 1}, {"atoms": "Si2–Si4", "group": "SiH₃", "length_ang": 2.338, "bond_order": 0.91, "charge": 0.3}, {"atoms": "Si2–F7", "group": "F", "length_ang": 1.631, "bond_order": 0.59, "charge": -0.6, "hydrogen_bonds_accepted": 0}]}], "barrier": {"at_25_C_kJ_per_mol": {"ωB97M-V": 58.9, "PBE0-D3(BJ)": 56.5, "r²SCAN-D4": 48.5, "LC-ωPBE-D3(BJ)": 65.5, "CCSD(T)": 68.0, "ωB97M-V in C-PCM": 54.0}, "range_over_the_methods_kJ_per_mol": 19.5, "that_range_as_percent_of_ωB97M-V's_barrier": 33, "by_ωB97M-V_it_runs": "from the separate reactants to saddle 1", "its_parts_by_ωB97M-V_kJ_per_mol": {"energy_in_a_vacuum": -68.8, "the_continuum": 53.1, "zero_point_energy": 12.4, "thermal_enthalpy": -7.6, "minus_T_times_entropy": 69.8}, "the_same_rise_by_the_structures'_B3LYP-D4_kJ_per_mol": 57.5}, "rates": [{"celsius": 25, "barrier_by_ωB97M-V_kJ_per_mol": 58.9, "log10_of_the_rate_per_second_with_1_mol_per_L_of_etchant": {"ωB97M-V": 2.5, "PBE0-D3(BJ)": 2.9, "r²SCAN-D4": 4.3, "LC-ωPBE-D3(BJ)": 1.3, "CCSD(T)": 0.9, "ωB97M-V in C-PCM": 3.3}, "log10_of_the_dilute_rate_constant_from_the_separate_reactants_by_ωB97M-V_L_per_mol_s": 2.5}, {"celsius": 80, "barrier_by_ωB97M-V_kJ_per_mol": 71.2, "log10_of_the_rate_per_second_with_1_mol_per_L_of_etchant": {"ωB97M-V": 2.3, "PBE0-D3(BJ)": 2.7, "r²SCAN-D4": 3.9, "LC-ωPBE-D3(BJ)": 1.4, "CCSD(T)": 1.0, "ωB97M-V in C-PCM": 3.1}}], "net_reaction": {"about": "That bond's reaction with the neutral reagent, between separate molecules in the continuum with no explicit water, each at 1 mol/L but for water, which is pure. Against eight measured equilibria, ωB97M-V's net reactions are 28 kJ/mol (109%) too favourable for the four in which HF replaces a borate's OH, and 6 (47%) off on average for the rest. Against the NBS tables (Wagman et al., J. Phys. Chem. Ref. Data 11, Suppl. 2, 1982), ωB97M-V in SMD hydrates a lone HF 14 kJ/mol (43%) too weakly, and a water 4 kJ/mol (16%) too strongly, which by itself makes the side with HF too high.", "smiles": "F + O[SiH](O)[SiH3] >> O[Si](O)(F)[SiH3] + [H][H]", "free_energy_at_25_C_kJ_per_mol": {"ωB97M-V": -126.9, "PBE0-D3(BJ)": -117.9, "r²SCAN-D4": -134.8, "LC-ωPBE-D3(BJ)": -121.4, "CCSD(T)": -125.4, "ωB97M-V in C-PCM": -131.7}, "energy_without_thermal_terms_by_ωB97M-V_kJ_per_mol": -123.4}, "starts_in_the_search": 9157, "series": ["Si–H, with OH or SiH₃ on the centre, in which what changes is the number of SiH₃ groups on the centre", "Si(SiH₃)–H, with H or OH on the centre, in which what changes is the number of OH groups on the centre", "Si(SiH₃)(OH)₂–H with each etchant"], "structures_ang": {"the separate cluster": ["O -0.580 -1.739 -0.447", "Si -0.658 -0.163 0.062", "O -0.784 -0.036 1.710", "Si 1.394 0.815 -0.506", "H -1.400 -2.255 -0.507", "H -1.851 0.473 -0.554", "H -1.647 -0.178 2.130", "H 1.439 2.221 -0.027", "H 2.509 0.057 0.121", "H 1.578 0.806 -1.981"], "the reactants' complex": ["O 0.513 1.905 -1.434", "Si -0.919 1.093 -1.444", "O -0.696 -0.525 -1.719", "Si -2.060 1.394 0.596", "H -1.651 1.647 -2.608", "F 0.658 -1.991 2.004", "F 2.432 -0.986 0.951", "O 2.036 1.624 0.749", "O -1.313 -2.250 0.208", "O 2.032 -1.387 -1.728", "H 1.093 1.813 -0.626", "H -0.953 -1.170 -1.000", "H -2.378 2.834 0.805", "H -1.220 0.937 1.735", "H -3.337 0.631 0.626", "H 1.500 -1.519 1.517", "H 2.193 0.654 0.870", "H 1.542 1.900 1.536", "H -0.634 -2.159 0.917", "H -2.165 -2.101 0.645", "H 2.221 -1.259 -0.774", "H 1.106 -1.085 -1.824"], "saddle 1": ["O -0.252 1.055 0.975", "Si -0.480 0.736 -0.655", "O -2.152 0.607 -0.785", "Si 0.311 2.449 -2.042", "H -0.081 -0.635 -1.033", "F 2.008 0.842 -0.273", "F 1.301 -2.706 1.481", "O 2.713 -1.486 0.008", "O -0.826 -1.261 2.470", "O -3.096 -1.562 0.825", "H 0.711 1.170 1.106", "H -2.683 1.410 -0.673", "H 1.003 3.505 -1.258", "H -0.803 3.112 -2.783", "H 1.250 1.913 -3.063", "H 1.917 -2.155 0.814", "H 2.696 -1.898 -0.869", "H 2.411 -0.497 -0.126", "H -0.638 -0.390 2.057", "H -0.091 -1.827 2.152", "H -2.886 -0.820 0.223", "H -2.335 -1.563 1.449"], "intermediate 1": ["O -0.528 -1.522 0.658", "Si 0.279 -0.315 1.539", "O -1.322 0.453 1.998", "Si 0.931 1.721 0.547", "H 0.562 -0.614 2.965", "F -2.933 1.345 0.501", "F 1.859 -1.048 1.100", "O 0.203 0.077 -2.846", "O 2.264 -1.397 -1.571", "O -2.120 -0.540 -1.377", "H 0.068 -2.180 0.270", "H -1.803 -0.016 2.697", "H 2.077 1.600 -0.394", "H -0.176 2.404 -0.177", "H 1.366 2.660 1.626", "H -2.205 0.947 1.176", "H 0.899 -0.431 -2.375", "H -0.624 -0.099 -2.345", "H 3.115 -1.008 -1.825", "H 2.206 -1.263 -0.600", "H -1.601 -0.989 -0.670", "H -2.516 0.216 -0.899"], "saddle 2": ["O -1.134 -2.918 0.953", "Si -0.316 -1.459 1.010", "O 0.817 -1.154 -0.173", "Si -1.090 0.347 2.271", "H -1.627 -0.823 -0.073", "F 0.827 -2.056 2.097", "F -2.435 -0.090 -1.935", "O 1.441 2.364 -1.613", "O 0.249 0.040 -2.553", "O 2.550 0.891 0.433", "H -1.910 -2.913 0.375", "H 0.523 -0.778 -1.043", "H -0.943 1.582 1.450", "H -0.424 0.603 3.583", "H -2.546 0.174 2.539", "H -0.725 0.119 -2.506", "H 3.471 0.635 0.275", "H 1.879 1.916 -0.847", "H 0.598 0.926 -2.292", "H 0.815 2.987 -1.214", "H 2.019 0.077 0.256", "H -2.040 -0.471 -0.991"], "the products' complex": ["O 0.812 -0.233 1.450", "Si -0.796 -0.408 1.461", "O -1.566 0.540 0.370", "Si -1.344 -2.675 1.302", "H 1.680 -2.143 -1.608", "F 1.854 1.871 0.623", "F -1.384 0.148 2.877", "O -0.434 3.233 0.684", "O 1.710 1.467 -1.925", "O -0.757 0.377 -2.139", "H 1.255 0.635 1.128", "H -1.291 0.458 -0.593", "H -0.555 -3.480 2.271", "H -2.791 -2.880 1.578", "H -1.050 -3.160 -0.072", "H 1.818 1.620 -0.942", "H 0.464 2.817 0.671", "H -1.025 2.465 0.575", "H 1.476 -1.688 -1.033", "H 2.414 0.846 -2.165", "H -0.658 -0.549 -2.406", "H 0.170 0.739 -2.106"]}, "run_times": ["search by a learned potential (OrbMol-v2) plus a model of solvation, 2 runs (12 to 22 atoms): 333 to 969 s each on 16 vCPUs (AMD EPYC, Intel Xeon).", "convergence of saddles, with the descents to their ends, by B3LYP-D4 in C-PCM water, in PySCF, 2 runs (22 atoms): 336 to 457 s each on 8 vCPUs (AMD EPYC, Intel Xeon).", "relaxation of the lowest candidates by B3LYP-D4 in C-PCM water, in PySCF, 3 runs (22 atoms): 259 to 270 s each on 8 vCPUs (AMD EPYC).", "vibrations by B3LYP-D4 in C-PCM water, in PySCF, 5 runs (22 atoms): 438 to 686 s each on 16 vCPUs (AMD EPYC, Intel Xeon).", "search by a learned potential (OrbMol-v2) plus a model of solvation, 4 runs (2 to 10 atoms): 11 to 263 s each on 4 vCPUs (AMD EPYC).", "relaxation of the lowest candidates by B3LYP-D4 in C-PCM water, in PySCF, 5 runs (2 to 12 atoms): 12 to 112 s each on 4 vCPUs (AMD EPYC).", "vibrations by B3LYP-D4 in C-PCM water, in PySCF, 5 runs (2 to 12 atoms): 4 to 189 s each on 4 vCPUs (AMD EPYC).", "def2-TZVPD single points in PySCF, in four functionals in SMD water, and in ωB97M-V also in C-PCM and a vacuum, 10 runs (2 to 22 atoms): 5 to 491 s each on 4 vCPUs (AMD EPYC, Intel Xeon)."]}